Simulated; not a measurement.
{"formula": "La2CrC2", "space_group": "P4_2/mnm", "property": "relaxed structure and formation energy", "method": {"name": "r²SCAN", "program": "dft", "known_error": "On magnetic metals in our tests, it missed measured formation enthalpies by 0.08 eV per atom and volumes by 2% on average. Its competing phases and elements may have used any of our builds. Put on one zero, their energies agreed within 0.13 meV per atom in nine of ten, but about one magnetic run in fifty ended in another state."}, "notes": ["The hull is built from a list of measured and predicted phases of these elements, in the same method. Most of those were relaxed by a learned potential and then loosely by DFT, which in a few left the potential's cell as it was.", "In our tests the cohesive energies of 22 transition metals missed by 0.4 eV per atom on average, and a compound carries its elements' errors in proportion.", "The states at the Fermi level are averaged over about 0.1 eV.", "A label such as C1 counts that element's sites, in the structure's order.", "Our list of phases has no other structure of this formula, so none was compared.", "r²SCAN puts the magnetic metals Cr, Fe and Co too low in energy beside many of their compounds, so one that has been made can seem unstable, most of all where that element is among its competing phases. In our tests, the formation energies of CoSb, Co₂P, Zr₂Co, HfCo₂, FeGe, FeSi and Cr₃Si lay about 0.1 to 0.2 eV per atom above measured ones, but those of Pt's alloys with Cr or Fe (CrPt₃, FePt, FePt₃ and Fe₃Pt) lay about as far below.", "r²SCAN can give a metal moments that are too large, or that the real one lacks, and can choose the wrong order."], "values": {"formation_energy_eV_per_atom": -0.096, "energy_above_hull_meV_per_atom": 137, "cohesive_energy_eV_per_atom": 5.41, "band_gap_eV": 0.0, "states_at_fermi_level_per_eV_per_atom": 0.26, "unenhanced_sommerfeld_coefficient_mJ_per_K2_per_mol_of_atoms": 0.62, "density_g_per_cm3": 6.9, "volume_Å3_per_atom": 17.04, "magnetic_order": "ferromagnetic", "kind_of_order_is_decided_in_this_method": true, "net_moment_μB_per_formula_unit": 0.92, "dimensions_of_bonding": 3, "is_polar": false, "nearest_neighbours_Å": {"Cr–C": 1.97, "La–C": 2.46}, "neighbours": {"La": "4 C (1 at 2.46, 2 at 2.64 and 1 at 2.75 Å), 6 La (1 at 3.08, 1 at 3.33 and 4 at 3.53 Å) and 4 Cr (2 at 3.27 and 2 at 3.46 Å)", "Cr": "4 C (2 at 1.97 and 2 at 2.09 Å), 1 Cr at 2.76 Å and 8 La (4 at 3.27 and 4 at 3.46 Å)", "C1": "2 Cr at 2.09 Å (180° apart) and 4 La at 2.64 Å", "C2": "2 Cr at 1.97 Å (89° apart) and 4 La (2 at 2.46 and 2 at 2.75 Å)"}, "lowest_mixture_of_other_formulas": [{"formula": "La12Cr5C15", "space_group": "P-62m", "share_of_atoms": 0.711, "formation_energy_eV_per_atom": -0.265, "structure_is_by_analogy": true}, {"formula": "La2C", "space_group": "R-3m", "share_of_atoms": 0.2, "formation_energy_eV_per_atom": -0.223, "structure_is_by_analogy": true}, {"formula": "Cr", "share_of_atoms": 0.089}], "energy_above_that_mixture_meV_per_atom": 137}, "structure": {"cell": {"a": 5.642, "c": 10.706}, "sites": [["La", "8j", 0.193, 0.193, 0.3445], ["Cr", "4f", 0.1726, 0.1726, 0], ["C", "4c", 0, 0.5, 0], ["C", "4e", 0, 0, 0.1311]], "relaxed_in": "r²SCAN", "before_relaxation": {"source": "a guess, made by putting other elements into a known structure and scaling its cell", "space_group": "P4_2/mnm", "cell": {"a": 5.627, "c": 10.406}, "sites": [["La", "8j", 0.186, 0.186, 0.3434], ["Cr", "4f", 0.1795, 0.1795, 0], ["C", "4c", 0, 0.5, 0], ["C", "4e", 0, 0, 0.1437]]}}, "notes_on_the_results": {"notes": ["DFT reaches this structure both by itself and after a learned potential has taken the relaxation's first steps. No distortion of lower symmetry was looked for, except any that an order of spins or orbitals brings, so the crystal may be unstable against one.", "Through its 4 C, La shares edges with 1 La and 2 Cr, and corners with 10 La (La–C–La 68 to 180°) and 4 Cr. Through its 4 C, Cr shares edges with 4 La and 1 Cr, and corners with 8 La and 2 Cr (Cr–C–Cr 180°).", "The formation energy is relative to double hcp La, antiferromagnetic bcc Cr and graphite.", "It has no gap, as the valence and conduction bands overlap, by at least 0.35 eV."]}, "run_times": {"relaxation_and_ground_state": ["The learned potential PET-OMat, first guess at the structure, which DFT may not use (20 atoms): 10 s on 4 vCPUs (AMD EPYC).", "r²SCAN single point, 3 runs (20 atoms): from 18 s (128 k-points, light settings) to 22 s (36 k-points, spin-polarised) on 4 vCPUs (AMD EPYC), summing to 61 s.", "r²SCAN single point, 15 runs (spin-polarised): from 14 s (20 atoms, 128 k-points, light settings) to 67 s (40 atoms, 196 k-points) on 16 vCPUs, summing to 6.8 min.", "r²SCAN relaxation, 5 runs: from 16 s (20 atoms, 128 k-points, 6 steps) to 63 s (40 atoms, 64 k-points, spin-polarised, 7 steps) on 16 vCPUs (AMD EPYC), summing to 2.9 min.", "r²SCAN single point (20 atoms, 128 k-points, spin-polarised, light settings): 55 s on 16 vCPUs (AMD EPYC).", "r²SCAN single point with band energies, 4 runs (20 atoms, 392 k-points, spin-polarised): from 37 s (bands at 34 k-points) to 58 s (bands at 236 k-points) on 16 vCPUs (AMD EPYC), summing to 3.1 min.", "Together these used 3.7 vCPU-hours."]}}